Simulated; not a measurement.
{"formula": "Ca2Pt4InAl3", "space_group": "P-4m2", "property": "electric field gradients and quadrupole couplings", "method": {"name": "r²SCAN", "program": "dft", "known_error": "These runs use's own PAW data, which differ from the ground state's."}, "notes": ["The gradients are for atoms at rest. Vzz is the tensor's principal value of largest size. A coupling is the size of eQVzz/h, for the isotope's tabulated quadrupole moment Q (Stone, IAEA, INDC(NDS)-0833, 2021). A site's number counts its element's sites in the structure's order.", "Spin–orbit coupling is left out, which can move the gradients at and beside Pt and In. In our tests it moved some heavy elements' by next to nothing, and Bi's in Bi₂Se₃ by over half.", "At Ca, In, Al1 and Al2, a coarser mesh of k-points may change the gradient by up to a quarter, or by 0.04 × 10²¹ V/m² where it is small."], "caution": "Some of these results are doubtful; see the notes after them.", "structure": {"cell": {"a": 4.365, "c": 10.27}, "sites": [["Ca", "2g", 0, 0.5, 0.2382], ["Pt", "1a", 0, 0, 0], ["Pt", "1b", 0.5, 0.5, 0], ["Pt", "2g", 0, 0.5, 0.6449], ["In", "1c", 0.5, 0.5, 0.5], ["Al", "1d", 0, 0, 0.5], ["Al", "2g", 0, 0.5, 0.882]], "relaxed_in": "r²SCAN", "starting_structure": "a calculated one from the Alexandria database"}, "values": {"sites": {"Ca": {"Vzz_1e21_V_per_m2": 1.22, "asymmetry": 0.15, "isotope": "43Ca", "quadrupole_coupling_size_MHz": 1.2, "highest_NQR_line_MHz": 0.256}, "Pt1": {"Vzz_1e21_V_per_m2": 18.4, "asymmetry": 0.0, "Vzz_axis": "along c"}, "Pt2": {"Vzz_1e21_V_per_m2": 17.9, "asymmetry": 0.0, "Vzz_axis": "along c"}, "Pt3": {"Vzz_1e21_V_per_m2": -5.39, "asymmetry": 0.14, "Vzz_axis": "along c (towards a neighbouring Al)"}, "In": {"Vzz_1e21_V_per_m2": 0.39, "asymmetry": 0.0, "isotope": "115In", "quadrupole_coupling_size_MHz": 7.26, "highest_NQR_line_MHz": 1.21}, "Al1": {"Vzz_1e21_V_per_m2": -0.29, "asymmetry": 0.0, "isotope": "27Al", "quadrupole_coupling_size_MHz": 1.03, "highest_NQR_line_MHz": 0.309}, "Al2": {"Vzz_1e21_V_per_m2": -1.42, "asymmetry": 0.0, "isotope": "27Al", "quadrupole_coupling_size_MHz": 5.03, "highest_NQR_line_MHz": 1.51}}}, "ground_state": {"method": "r²SCAN", "program": "dft", "energy_above_hull_meV_per_atom": 51, "magnetic_order": "none"}, "notes_on_the_results": {"notes": ["At Pt3, a coarser mesh of k-points changes the gradient by 9%.", "By Löwdin's projections in the DFT code, Pt1's d orbitals hold 9.12 electrons, and dxy + dx²−y² − (dxz + dyz)/2 − dz² is −0.10, with z along the axis of Vzz; Pt2's d orbitals hold 9.12 electrons, and dxy + dx²−y² − (dxz + dyz)/2 − dz² is −0.10, with z along the axis of Vzz; Pt3's d orbitals hold 9.12 electrons, and dxy + dx²−y² − (dxz + dyz)/2 − dz² is +0.06, with z along the axis of Vzz. These counts move charge from anions to cations, so they compare only between sites with like neighbours, and to about 0.03 electron. A positive imbalance makes Vzz more positive, but uneven p orbitals, which aren't counted, often outweigh it.", "The gradient at Pt1, Pt2 and Pt3 is what is left of large parts that cancel.", "We haven't compared a gradient at Pt1, Pt2 and Pt3 with measurement, so the known error doesn't cover it."]}, "run_times": {"this_property": ["r²SCAN single point with electric field gradients (10 atoms, 2,028 k-points): 5.5 min on 4 vCPUs (Intel Xeon).", "r²SCAN single point with electric field gradients on a coarser k-mesh as a check (10 atoms, 968 k-points): 2.2 min on 4 vCPUs (Intel Xeon).", "r²SCAN single point (10 atoms, 432 k-points): 25 s on 4 vCPUs (AMD EPYC).", "Together these used 33 vCPU-minutes."]}}